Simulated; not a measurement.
{"material": "amorphous SiO₂/largely crystalline HfO₂ with an oxide layer of 75% Nb and 25% Sn", "family": "dipole layers between amorphous silica and largely crystalline hafnia", "design": {"dopant": "Nb", "codopant": "Sn", "share": 25}, "added_cations_1e14_per_cm2": {"Nb": 5.44, "Sn": 1.81}, "method": "Learned potentials made this structure. NEP89 quenched the two films, and PET-MAD relaxed them, and then, with every mass set to 25 u, melted the middle of the stack at 5000 K, held it at 3200 K for 4.5 ps, cooled it to 1400 K in 9 ps and then to 100 K, and relaxed it. r²SCAN at 500 eV (PAW, Γ point, dipole correction) then relaxed it for up to 12 steps, towards 0.12 eV/Å. Atoms tagged 0 stayed where the potentials put them, and those tagged 2 moved as one body. The undoped stacks' and crystalline oxides' values were calculated beforehand in the DFT code, with the same PAW files. A threshold shift is the vacuum step of a blank, which is the same stack with a layer of HfO₂, less this stack's.", "check_against_measurements": "This method missed its check: for six elements, differences between mean shifts were 0.32 V off, where 0.25 was allowed and predicting no change gives 0.44. That supports a large change's direction, and not its size. The other quantities are unchecked. No measured shift was compared for Nb. No measured shift was compared for Sn.", "limits": "There is no silicon channel, gate metal or fixed charge, and the layer was put at the interface by hand. The potentials have no explicit long-range electrostatics. PET-MAD's energies favour large dipoles more than r²SCAN's do, so it probably exaggerates differences between layers. The slab's free faces can set its gap. The melt's height is fixed by an assumed volume for each oxide, which the added thickness mostly repeats.", "note": "This is one small glass. Its step scatters from glass to glass by 0.6 to 1.2 V, depending on the layer, so only the mean of many is a prediction. A state's shares are as the DFT code divides it among the atoms, and another division would give other shares.", "zero_of_the_shifts": "The blank only adds HfO₂ to HfO₂, which should shift nothing, yet its vacuum step lies 0.26 ± 0.05 V from that of the stack with no layer, for an unknown cause. So the zero of these shifts is unsure by about that much, and those from the blank were mostly more negative than the measured ones. This layer's mean shift is negative from the blank and positive from the stack with no layer, so the calculation doesn't show which way it moves a threshold.", "threshold_shift_of_all_cells_V": {"mean": -0.261, "standard_error": 0.077, "cells": 123, "mean_from_the_stack_with_no_layer": 0.012}, "r2SCAN": {"vacuum_step_hafnia_less_silica_eV": -0.094, "slab_gap_eV": 2.785, "highest_filled_state_shares": {"O": 0.95, "Si": 0.0, "Hf": 0.05, "Nb": 0.0, "Sn": 0.0}, "lowest_empty_state_shares": {"O": 0.31, "Si": 0.02, "Hf": 0.01, "Nb": 0.65, "Sn": 0.0}, "threshold_shift_V": -0.922, "largest_force_left_eV_per_angstrom": 0.084, "dopants": {"Nb": {"effective_coordination_number": 4.31, "oxygen_bond_angstrom": 1.893, "share_of_its_oxygens_on_Si": 0.32, "share_of_its_oxygens_on_Hf": 0.48}, "Sn": {"effective_coordination_number": 5.91, "oxygen_bond_angstrom": 2.059, "share_of_its_oxygens_on_Si": 0.27, "share_of_its_oxygens_on_Hf": 0.45}}, "Si_O_Si_bridges": 41, "oxygens_on_one_Si": 13, "O_O_bonds": 0}, "structure_from_the_learned_potentials": {"cell_angstrom": [10.5, 10.5, 30.0], "elements": "O Si O O O Si Si Si Si O O Si O O O O Si O O O O O O Si O Si O O O O O Si O O O O Si O O Si O O Si O Si Si O O O Si Si Si Si O Si Si O Si O O O Si Si O O O O O O O O O O Hf O O O Hf Hf Hf O O O Hf O O O O Hf Hf Hf Hf O Hf Hf O O O O O Hf Hf O O O Hf Hf Hf O O O O O O O Hf O O O O O O O Hf O O Hf Hf Hf O O Hf O O O O Hf O O O O O O Hf Nb O O O O Nb Nb Sn O O O O Sn O Nb O O Nb O O Nb O O O O O O", "tags": "100111011111110000011000110101110111101010111000010100011101000001110001222211122121211111112122112221212221222211121112211212122111221122112212111111111111111111111111111", "positions_angstrom": [[5.214, 8.179, 17.264], [4.524, 10.298, 5.976], [1.972, 4.996, 6.522], [3.54, 10.4, 10.151], [2.843, 2.378, 10.084], [6.03, 3.355, 14.738], [3.104, 3.962, 7.092], [9.513, 4.685, 13.54], [6.291, 7.888, 10.397], [10.116, 6.63, 10.706], [7.098, 9.489, 19.081], [9.442, 10.066, 14.231], [6.503, 2.953, 13.244], [7.294, 3.768, 10.843], [4.598, 0.019, 7.614], [3.506, 0.895, 5.313], [0.924, 6.164, 6.987], [7.426, 4.479, 6.369], [9.435, 8.549, 8.686], [9.891, 4.265, 15.055], [7.382, 8.897, 11.18], [1.912, 10.171, 6.917], [0.801, 6.593, 8.556], [9.848, 1.529, 6.32], [9.658, 9.908, 12.362], [6.781, 5.944, 14.095], [3.828, 8.836, 5.752], [7.653, 1.166, 11.899], [4.62, 3.964, 6.425], [0.24, 9.301, 14.932], [1.284, 4.412, 10.408], [0.019, 7.657, 9.504], [3.237, 8.404, 8.27], [3.888, 4.507, 11.138], [5.689, 5.588, 12.927], [0.789, 8.881, 10.268], [2.868, 1.081, 11.026], [7.57, 10.186, 7.569], [9.059, 3.353, 12.692], [2.565, 8.672, 6.796], [8.064, 9.348, 14.437], [9.697, 3.078, 6.727], [7.641, 2.812, 12.126], [5.019, 7.564, 11.372], [0.851, 5.711, 11.308], [2.15, 1.126, 6.196], [9.974, 0.565, 7.633], [9.91, 5.659, 6.603], [6.497, 2.114, 6.956], [2.815, 3.996, 10.016], [7.138, 0.727, 6.386], [8.246, 10.269, 11.361], [8.919, 4.444, 7.075], [8.658, 4.427, 8.693], [4.135, 9.626, 8.899], [7.27, 4.777, 9.559], [5.56, 8.848, 9.31], [0.765, 9.626, 11.686], [6.092, 4.233, 8.571], [1.372, 0.597, 11.463], [2.488, 2.455, 7.091], [8.942, 10.105, 8.451], [6.124, 3.7, 7.028], [1.508, 7.546, 6.313], [8.492, 1.073, 5.541], [6.96, 6.41, 9.939], [8.858, 0.202, 9.941], [0.324, 5.297, 12.781], [3.309, 4.565, 8.557], [6.03, 0.002, 5.44], [0.724, 1.404, 5.463], [4.397, 3.35, 14.635], [3.578, 2.716, 22.869], [5.328, 3.833, 23.151], [0.081, 5.243, 22.669], [5.321, 5.204, 24.62], [8.698, 10.063, 16.909], [7.042, 0.323, 20.576], [6.842, 5.192, 20.476], [7.08, 1.25, 24.26], [7.078, 10.493, 22.678], [3.249, 8.718, 15.229], [1.827, 10.454, 24.632], [1.603, 8.04, 19.328], [7.075, 7.967, 22.861], [7.419, 7.077, 20.151], [0.214, 2.177, 19.221], [10.497, 9.745, 19.033], [7.024, 8.55, 16.156], [3.699, 0.005, 20.492], [0.25, 5.343, 20.605], [3.884, 9.689, 17.02], [3.566, 5.244, 22.669], [8.805, 3.061, 19.102], [8.831, 3.832, 23.154], [8.824, 5.207, 24.621], [5.259, 1.171, 20.573], [5.277, 4.016, 21.097], [8.833, 10.454, 24.63], [5.328, 10.455, 24.634], [5.325, 9.085, 23.161], [3.527, 4.88, 20.459], [3.575, 10.492, 22.677], [3.726, 8.869, 19.182], [0.08, 2.717, 22.871], [3.571, 6.495, 24.254], [1.828, 3.834, 23.157], [0.007, 0.481, 20.625], [0.08, 10.494, 22.673], [0.074, 7.968, 22.864], [5.332, 2.397, 24.68], [1.82, 7.647, 24.684], [8.895, 4.291, 20.945], [7.792, 7.48, 17.561], [10.142, 4.87, 18.661], [3.579, 1.248, 24.26], [6.58, 4.778, 15.209], [1.776, 9.295, 20.976], [10.306, 7.233, 20.212], [1.831, 2.397, 24.688], [5.326, 7.644, 24.682], [1.512, 8.753, 12.787], [7.285, 4.272, 18.858], [7.073, 6.497, 24.25], [1.026, 1.064, 16.886], [7.071, 5.243, 22.665], [5.654, 7.994, 19.282], [8.826, 9.085, 23.157], [0.08, 1.246, 24.261], [3.661, 1.299, 12.421], [3.118, 3.55, 18.932], [8.824, 8.2, 19.17], [7.082, 2.718, 22.867], [8.821, 7.647, 24.681], [8.872, 9.493, 21.012], [1.729, 4.017, 21.09], [1.824, 9.085, 23.157], [3.573, 7.968, 22.87], [2.166, 6.424, 20.437], [9.004, 2.414, 17.077], [1.825, 5.205, 24.631], [8.829, 2.398, 24.687], [8.738, 1.557, 20.617], [0.074, 6.499, 24.254], [2.042, 2.117, 18.545], [6.421, 7.34, 14.729], [2.136, 6.186, 17.954], [2.045, 1.256, 20.359], [1.563, 2.408, 14.32], [4.055, 6.138, 12.115], [1.979, 7.788, 14.415], [0.053, 2.471, 15.731], [6.053, 10.365, 16.526], [3.627, 0.708, 15.508], [5.398, 9.151, 21.042], [3.187, 6.475, 13.752], [0.218, 9.658, 16.977], [9.493, 1.122, 14.603], [3.29, 1.889, 14.222], [3.446, 0.796, 18.317], [2.031, 8.994, 17.436], [0.718, 5.58, 17.139], [6.545, 2.294, 15.8], [1.264, 3.696, 16.942], [7.46, 1.108, 16.949], [0.987, 6.597, 15.454], [2.244, 6.538, 11.364], [8.305, 5.783, 13.51], [7.181, 1.596, 18.673], [10.415, 7.636, 17.731], [5.015, 6.152, 19.775]]}, "structure_after_r2SCAN": {"cell_angstrom": [10.5, 10.5, 30.0], "elements": "O Si O O O Si Si Si Si O O Si O O O O Si O O O O O O Si O Si O O O O O Si O O O O Si O O Si O O Si O Si Si O O O Si Si Si Si O Si Si O Si O O O Si Si O O O O O O O O O O Hf O O O Hf Hf Hf O O O Hf O O O O Hf Hf Hf Hf O Hf Hf O O O O O Hf Hf O O O Hf Hf Hf O O O O O O O Hf O O O O O O O Hf O O Hf Hf Hf O O Hf O O O O Hf O O O O O O Hf Nb O O O O Nb Nb Sn O O O O Sn O Nb O O Nb O O Nb O O O O O O", "tags": "100111011111110000011000110101110111101010111000010100011101000001110001222211122121211111112122112221212221222211121112211212122111221122112212111111111111111111111111111", "positions_angstrom": [[5.159, 8.211, 17.271], [4.524, 10.298, 5.976], [1.972, 4.996, 6.522], [3.532, 10.403, 10.143], [2.852, 2.381, 10.058], [5.991, 3.358, 14.716], [3.104, 3.962, 7.092], [9.47, 4.673, 13.52], [6.272, 7.892, 10.387], [10.084, 6.595, 10.683], [7.036, 9.517, 19.063], [9.377, 10.089, 14.245], [6.44, 2.959, 13.21], [7.27, 3.769, 10.828], [4.598, 0.019, 7.614], [3.506, 0.895, 5.313], [0.924, 6.164, 6.987], [7.426, 4.479, 6.369], [9.435, 8.549, 8.686], [9.821, 4.257, 15.034], [7.36, 8.895, 11.17], [1.912, 10.171, 6.917], [0.801, 6.593, 8.556], [9.848, 1.529, 6.32], [9.628, 9.916, 12.346], [6.768, 5.957, 14.074], [3.828, 8.836, 5.752], [7.609, 1.168, 11.872], [4.62, 3.964, 6.425], [0.132, 9.268, 14.948], [1.276, 4.406, 10.392], [0.007, 7.645, 9.513], [3.237, 8.404, 8.27], [3.868, 4.53, 11.136], [5.665, 5.624, 12.906], [0.765, 8.855, 10.297], [2.836, 1.086, 11.006], [7.57, 10.186, 7.569], [9.012, 3.346, 12.673], [2.565, 8.672, 6.796], [7.958, 9.431, 14.372], [9.697, 3.078, 6.727], [7.596, 2.808, 12.114], [4.971, 7.584, 11.326], [0.825, 5.692, 11.301], [2.15, 1.126, 6.196], [9.974, 0.565, 7.633], [9.91, 5.659, 6.603], [6.497, 2.114, 6.956], [2.812, 3.998, 10.018], [7.138, 0.727, 6.386], [8.22, 10.27, 11.362], [8.919, 4.444, 7.075], [8.658, 4.427, 8.693], [4.135, 9.626, 8.899], [7.266, 4.783, 9.56], [5.564, 8.855, 9.287], [0.73, 9.655, 11.688], [6.092, 4.233, 8.571], [1.319, 0.62, 11.381], [2.488, 2.455, 7.091], [8.942, 10.105, 8.451], [6.124, 3.7, 7.028], [1.508, 7.546, 6.313], [8.492, 1.073, 5.541], [6.949, 6.416, 9.922], [8.839, 0.195, 9.938], [0.293, 5.262, 12.764], [3.309, 4.565, 8.557], [6.03, 0.002, 5.44], [0.724, 1.404, 5.463], [4.357, 3.362, 14.646], [3.504, 2.735, 22.88], [5.254, 3.852, 23.162], [0.008, 5.262, 22.68], [5.248, 5.222, 24.631], [8.623, 10.1, 16.847], [6.986, 0.334, 20.592], [6.771, 5.213, 20.487], [7.007, 1.268, 24.271], [7.005, 10.512, 22.689], [3.109, 8.69, 15.317], [1.753, 10.472, 24.643], [1.528, 8.061, 19.356], [7.002, 7.986, 22.872], [7.35, 7.096, 20.137], [0.155, 2.216, 19.241], [10.364, 9.797, 19.027], [6.954, 8.588, 16.155], [3.638, 0.036, 20.511], [0.186, 5.374, 20.631], [3.811, 9.716, 17.055], [3.493, 5.262, 22.68], [8.738, 3.084, 19.124], [8.758, 3.85, 23.164], [8.751, 5.225, 24.632], [5.2, 1.184, 20.59], [5.208, 4.037, 21.099], [8.76, 10.473, 24.641], [5.255, 10.473, 24.644], [5.252, 9.103, 23.172], [3.466, 4.897, 20.466], [3.502, 10.511, 22.688], [3.673, 8.914, 19.185], [0.007, 2.735, 22.882], [3.498, 6.514, 24.265], [1.755, 3.853, 23.168], [-0.054, 0.508, 20.638], [0.006, 10.513, 22.684], [0.001, 7.987, 22.875], [5.258, 2.415, 24.691], [1.747, 7.666, 24.695], [8.826, 4.316, 20.948], [7.764, 7.524, 17.522], [10.102, 4.907, 18.678], [3.506, 1.266, 24.271], [6.572, 4.777, 15.166], [1.691, 9.325, 20.973], [10.248, 7.265, 20.23], [1.757, 2.415, 24.698], [5.253, 7.663, 24.693], [1.511, 8.848, 12.812], [7.23, 4.302, 18.866], [7.0, 6.516, 24.26], [0.943, 1.08, 16.892], [6.997, 5.261, 22.676], [5.581, 8.017, 19.299], [8.753, 9.103, 23.168], [0.007, 1.264, 24.272], [3.593, 1.308, 12.416], [3.044, 3.591, 18.923], [8.758, 8.217, 19.183], [7.009, 2.736, 22.878], [8.748, 7.665, 24.692], [8.791, 9.509, 21.019], [1.661, 4.047, 21.096], [1.751, 9.103, 23.168], [3.5, 7.986, 22.881], [2.108, 6.445, 20.422], [8.932, 2.42, 17.083], [1.751, 5.223, 24.642], [8.756, 2.416, 24.698], [8.674, 1.581, 20.645], [0.001, 6.517, 24.265], [1.974, 2.155, 18.546], [6.419, 7.348, 14.722], [2.083, 6.211, 17.926], [1.981, 1.271, 20.354], [1.528, 2.442, 14.344], [4.028, 6.164, 12.112], [1.902, 7.782, 14.407], [-0.01, 2.486, 15.743], [5.964, 10.403, 16.534], [3.547, 0.681, 15.475], [5.338, 9.162, 21.047], [3.175, 6.516, 13.747], [0.14, 9.675, 16.989], [9.51, 1.149, 14.544], [3.24, 1.904, 14.221], [3.389, 0.851, 18.305], [1.945, 9.065, 17.507], [0.653, 5.605, 17.148], [6.52, 2.291, 15.761], [1.187, 3.716, 16.938], [7.371, 1.128, 16.985], [0.888, 6.612, 15.428], [2.195, 6.548, 11.378], [8.284, 5.796, 13.472], [7.114, 1.626, 18.709], [10.357, 7.658, 17.745], [4.951, 6.174, 19.784]]}, "run_times": ["melt and quench of 2 cells with the learned potential PET-MAD, 64 runs (171 atoms): 3,361 to 6,929 s each on 4 vCPUs (AMD EPYC, Intel Xeon).", "r²SCAN relaxation, 128 runs (171 atoms): 155 to 892 s each on 16 vCPUs (AMD EPYC, Intel Xeon).", "HSE06 single point, 4 runs (171 atoms): 633 to 824 s each on 16 vCPUs (AMD EPYC, Intel Xeon)."]}